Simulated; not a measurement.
{"formula": "Ca4Ga3Ge", "space_group": "Pmm2", "property": "orbital make-up of the electronic states", "method": {"name": "r²SCAN, with Löwdin's projections of the states", "program": "our DFT code", "known_error": "In our tests on 61 crystals, our DFT code and VASP agreed within 0.05 eV on a centre and 1 point on a share nine times in ten, but another choice of orbitals often changes a share by 10 to 60% of itself, and typically moves a centre by 0.1 eV, or by 0.3 for an early metal's d and 0.7 for a metal's p."}, "notes": ["Our DFT code projects the states on free atoms' orbitals, made orthogonal by Löwdin's method, and our own script averages over energy, so counts and shares are approximate.", "A shell's centre is the mean energy of the middle 80% of its filled states, over all its element's atoms, and its marks are the means around their 10% and 90% points. Its count includes its share of the bonds, so a formally empty shell has one too.", "Energies are from the Fermi level, and states are counted down to −17 eV. A shell may have gaps between its marks, so its centre is a mean and needn't be a level. Weight in a distant band can pull a mark far out, and the centre too.", "Densities of states are of both spins, and are converged to about 5%, except beside narrow peaks and in dips. Those at the Fermi level are averaged over about 0.1 eV, so beside a steep edge they take in its tail.", "The rest of the states lies in shells that aren't named, such as most elements' outer s, or in no orbital, as between the atoms. Most metals' empty p shells aren't projected on, so their neighbours' counts and shares take in part of that weight.", "The empty d shell of Ca is projected on for the shares, and not for the counts.", "The d shell of Ca is wide enough to take in part of the neighbours' states, so its weight at the Fermi level can be too high."], "values": {"filled_shells": {"Ga 4s": {"electrons_per_atom": 1.4, "centre_eV": -5.94, "lower_mark_eV": -8.4, "upper_mark_eV": -2.6}, "Ga 4p": {"electrons_per_atom": 2.9, "centre_eV": -1.68, "lower_mark_eV": -5.5, "upper_mark_eV": -0.3}, "Ge 4s": {"electrons_per_atom": 1.5, "centre_eV": -8.16, "lower_mark_eV": -9.5, "upper_mark_eV": -4.4}, "Ge 4p": {"electrons_per_atom": 3.7, "centre_eV": -1.98, "lower_mark_eV": -5.0, "upper_mark_eV": -0.7}}, "states_at_the_fermi_level_per_eV_per_atom": 0.5, "mean_states_per_eV_per_atom_in_ranges_from_the_fermi_level": {"−1.5 to 0 eV": 0.63, "−0.3 to 0 eV": 0.57, "0 to 0.3 eV": 0.47, "0 to 1.5 eV": 0.46}, "shares_at_the_fermi_level_percent": {"Ga 4p": 49, "Ca 3d": 37, "Ge 4p": 6, "Ga 4s": 2, "the rest": 6}, "states_at_the_fermi_level_per_eV_per_atom_of_its_element": {"Ca 3d": 0.37, "Ga 4s": 0.023, "Ga 4p": 0.65, "Ge 4s": 0.014, "Ge 4p": 0.23}}, "structure": {"cell": {"a": 4.211, "b": 4.452, "c": 11.047}, "sites": [["Ca", "1a", 0, 0, 0], ["Ca", "1b", 0, 0.5, 0.4995], ["Ca", "1c", 0.5, 0, 0.2792], ["Ca", "1d", 0.5, 0.5, 0.7833], ["Ga", "1a", 0, 0, 0.7048], ["Ga", "1b", 0, 0.5, 0.2087], ["Ga", "1c", 0.5, 0, 0.5771], ["Ge", "1d", 0.5, 0.5, 0.0691]], "relaxed_in": "r²SCAN", "starting_structure": "a calculated one from the Alexandria database"}, "ground_state": {"method": "r²SCAN", "program": "our DFT code", "energy_above_hull_meV_per_atom": 22, "magnetic_order": "none"}, "notes_on_the_results": {"notes": ["Within 1.5 eV of the Fermi level the density of states, per eV and atom and averaged over about 0.1 eV, is highest (0.74) at −0.75 eV. It stays above half of that from −2.33 to +0.28 eV, which reaches beyond those 1.5 eV. Within 1.5 eV of the Fermi level it is lowest (0.27) at +0.55 eV."]}, "run_times": {"this_property": ["Our DFT code, r²SCAN single point with density of states, 2 runs (8 atoms, 288 k-points, 1,440-point k-mesh for the density of states): 42 to 46 s each on 16 vCPUs (AMD EPYC).", "Of these, the runs added for the analysis of the shells (methods run: r²SCAN) used 11 vCPU-minutes.", "Of these, the runs added for the analysis of the Fermi level (methods run: r²SCAN) used 12 vCPU-minutes.", "A calculation may also rest on runs that weren't added for it."]}}